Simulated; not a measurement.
{"formula": "Li4Tb3BiS8", "space_group": "R-3m", "property": "relaxed structure and formation energy", "method": {"name": "r²SCAN", "program": "our DFT code", "known_error": "On compounds of trivalent lanthanides with 4f in the core in our tests, it missed measured volumes by 1.5% and five formation enthalpies by 0.1 eV per atom on average. Its competing phases and elements may have used any of our builds. Put on one zero, their energies agreed within 0.13 meV per atom in nine of ten, but about one magnetic run in fifty ended in another state."}, "notes": ["A learned potential took the relaxation's first steps, and DFT finished it. No distortion of lower symmetry was looked for, except any that an order of spins or orbitals brings, so the crystal may be unstable against one.", "The values with spin–orbit coupling rest on a further run, with no atom moved. All the others leave it out. In our tests on four compounds of Pb, formation energies lay 0.12 eV per atom below measured enthalpies on average without the coupling, and 0.03 below with it.", "The hull is built from a list of measured and predicted phases of these elements, in the same method. Most of those were relaxed by a learned potential and then loosely by DFT, which in a few left the potential's cell as it was.", "A label such as Li1 counts that element's sites, in the structure's order.", "The formation energy is relative to bcc Li, hcp Tb (taken without spin, though weak 5d moments would lower that metal by about 20 meV per atom in r²SCAN with 4f frozen), rhombohedral Bi and orthorhombic S₈.", "Our list of phases has no other structure of this formula, so none was compared.", "Tb is calculated as trivalent, with its 4f electrons held in the core, so their moment and levels are left out. Its PAW file is pslibrary's, regenerated with an added f projector that was set by agreement with VASP.", "Holding 4f in the core leaves false steps in formation energy from one lanthanide to the next. The energy above the hull mostly cancels these steps. A frozen 4f shell overstates the lanthanides' contraction. In our r²SCAN tests against measured cells, insulators' volumes were typically 2% too large with Pr or Nd and 1 to 2% too small with Dy to Tm, against 0.5% too large with Y, La or Lu.", "The gap in r²SCAN is usually too narrow, but the 4f levels that are left out, above all Pr's and Tb's, can really lie inside a wide gap, and make the real one narrower still.", "With spin–orbit coupling a gap in r²SCAN is usually too narrow, so it needn't be nearer the real one than the gap without.", "Its values with spin–orbit coupling are our DFT code's without it, plus the changes that VASP finds in r²SCAN, since our DFT code can't add it with our PAW files that hold 4f electrons in the core."], "caution": "Some of these results are doubtful; see the notes after them.", "structure": {"cell": {"a": 7.882, "c": 18.612}, "sites": [["Li", "3a", 0, 0, 0], ["Li", "9e", 0.5, 0, 0], ["Tb", "9d", 0.5, 0, 0.5], ["Bi", "3b", 0, 0, 0.5], ["S", "6c", 0, 0, 0.2497], ["S", "18h", 0.1641, 0.8359, 0.0821]], "relaxed_in": "r²SCAN", "before_relaxation": {"source": "a calculated one from the Alexandria database", "space_group": "R-3m", "cell": {"a": 7.899, "c": 18.644}, "sites": [["Li", "3a", 0, 0, 0], ["Li", "9e", 0.5, 0, 0], ["Tb", "9d", 0.5, 0, 0.5], ["Bi", "3b", 0, 0, 0.5], ["S", "6c", 0, 0, 0.2498], ["S", "18h", 0.164, 0.836, 0.0817]]}}, "values": {"formation_energy_eV_per_atom": -1.799, "energy_above_hull_meV_per_atom": 2, "band_gap_eV": 2.36, "density_g_per_cm3": 4.83, "volume_Å3_per_atom": 20.86, "magnetic_order_without_4f_moments": "none", "formation_energy_with_spin_orbit_eV_per_atom": -1.776, "band_gap_with_spin_orbit_eV": 2.21, "dimensions_of_bonding": 3, "is_polar": false, "nearest_neighbours_Å": {"Li–S": 2.71, "Tb–S": 2.75, "Bi–S": 2.8}, "neighbours": {"Li1": "6 S at 2.71 Å [LiS₆ octahedron]", "Li2": "6 S at 2.76 Å [LiS₆ octahedron, angles 87 to 93°]", "Tb": "6 S at 2.75 Å [TbS₆ octahedron]", "Bi": "6 S at 2.80 Å [BiS₆ octahedron]", "S1": "3 Tb at 2.75 Å and 3 Li at 2.76 Å", "S2": "3 Li (1 at 2.71 and 2 at 2.76 Å), 2 Tb at 2.75 Å and 1 Bi at 2.80 Å"}, "shortest_distances_of_other_pairs_Å": {"Li–Tb": 3.85, "Li–Bi": 3.85, "Li–Li": 3.94, "Tb–Tb": 3.94, "Tb–Bi": 3.94}, "lowest_mixture_of_other_formulas": [{"formula": "LiTbS2", "space_group": "R-3m", "share_of_atoms": 0.75, "formation_energy_eV_per_atom": -2.118, "structure_is_from": "the Materials Project"}, {"formula": "LiBiS2", "space_group": "R-3m", "share_of_atoms": 0.25, "formation_energy_eV_per_atom": -0.849, "structure_is_from": "the Materials Project"}], "energy_above_that_mixture_meV_per_atom": 2}, "notes_on_the_results": {"notes": ["Through its 6 S, Li1 shares edges with 6 Li and 6 Tb, and corners with 6 Bi. Through its 6 S, Li2 shares edges with 6 Li, 4 Tb and 2 Bi, and corners with 6 Tb. Through its 6 S, Tb shares edges with 6 Li, 4 Tb and 2 Bi, and corners with 6 Li. Through its 6 S, Bi shares edges with 6 Li and 6 Tb, and corners with 6 Li.", "No moments survive from a start with parallel spins.", "Whether the band gap is direct is left open, since the calculated cell is nearly 4 copies of a smaller one, whose bands it folds together.", "In VASP's r²SCAN, the gap with spin–orbit coupling is 2.24 eV, against 2.39 eV without it. Its band edges weren't searched for again with spin–orbit coupling, so its gap with that may be too wide."]}, "run_times": {"relaxation_and_ground_state": ["The learned potential PET-OMat, first guess at the structure, which DFT may not use (16 atoms): 12 s on 4 vCPUs (AMD EPYC).", "Our DFT code, r²SCAN single point, 2 runs (16 atoms): 16 s (5×5×5 k-mesh) and 23 s (3×3×3 k-mesh, spin-polarised) on 4 vCPUs (Intel Xeon).", "Our DFT code, r²SCAN relaxation (16 atoms, 3×3×3 k-mesh, 6 steps): 17 s on 4 vCPUs (Intel Xeon).", "Our DFT code, r²SCAN single point with band energies, 2 runs (16 atoms, 3×3×3 k-mesh): 11 s (bands at 16 k-points) and 28 s (bands at 40 k-points) on 4 vCPUs (Intel Xeon)."]}}